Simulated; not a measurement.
{"material": "amorphous Ge₂₆Te₆₆S₈", "family": "selector and phase-change alloys", "design": {"base": "Te", "second": "Ge", "second_percent": 26, "third": "S", "third_percent": 8, "fourth": null, "fourth_percent": 0}, "nominal_atomic_percent": {"Ge": 26.0, "S": 8.0, "Te": 66.0}, "method": "One cell of this glass, which learned potentials quenched from the melt and DFT then relaxed. One cell's values scatter about the glass's. The melts were cooled under a load, which was chosen to bring six trial glasses near their measured densities. So fast a quench leaves more disorder than a real glass has, and the composition may really crystallise or unmix. VASP then calculated the cells in r²SCAN+rVV10 at one k-point, without spin. A cell counts as relaxed if no force is over 0.15 eV/Å. A learned potential proposes how the ions follow a strain or a field, and directions in which it slides are pinned. That can leave one cell's modulus a fifth too high. The moduli are Voigt's averages, an upper bound. Neighbours are counted within 0.4 Å of the sum of their covalent radii but not across four-membered rings, and their means are over the atoms. The mean bond length averages each kind of bond's median. The formation energy is from the elements' crystals and molecules, whose runs had their own cutoff and k-meshes, with no correction. The electrons' responses are plain r²SCAN's. The spectrum is of independent electrons on a finer mesh, with the empty bands raised by HSE06's shift. Tauc's line is fitted where α is 100,000 to 400,000 per cm. The index is at 1550 nm, from that spectrum alone. The index leaves out the defects' absorption, below the Tauc gap or under 0.25 eV in r²SCAN. A nearly gapless cell's index can be a fifth from the others'.", "check_against_measurements": {"summary": "Against measurements on chalcogenide films and glasses, this method's mean error, and its root-mean-square error in a change, were: density 3% low and 4% (32 cases, and 1 with no value); Young's modulus 14% low and 20% (32 cases); index 7% high and 11% (18 cases); dielectric constant κ 4% high and 24% (8 cases, and 2 with no value); Tauc gap 22% low and 29% (27 cases). Over amorphous materials of all sorts, they were 1% high and 2% for 50 bond lengths, and 1% high and 13% for 53 coordination numbers. Between like materials the Tauc gap did no better than predicting no change. There were too few cases to judge dielectric constant κ. No formation energy or thermal conductivity was compared.", "properties": {"density": {"bar": "met", "least_change_taken_as_resolved": "10%"}, "Young's modulus": {"bar": "missed, with an error in a change of 20%, against a bar of 13% and 44% for predicting no change", "least_change_taken_as_resolved": "22%"}, "refractive index": {"bar": "missed, with an error in a change of 11%, against a bar of 3.5% and 22% for predicting no change", "least_change_taken_as_resolved": "13%"}, "mean bond length": {"bar": "missed, with an error in a change of 2.7% among films, against a bar of 2% and 22% for predicting no change", "least_change_taken_as_resolved": "4%"}, "mean coordination number": {"bar": "missed, with an error in a change of 13% (15% among films), against a bar of 10% and 69% for predicting no change", "least_change_taken_as_resolved": "17%"}}, "failed": {"Tauc gap, between like materials": "an error in a change of 29%, against a bar of 9% and 24% for predicting no change"}}, "atoms_in_the_cell": {"Ge": 26, "S": 8, "Te": 66}, "density_g_per_cm3": 5.028, "youngs_modulus_gpa": 17.819, "mean_coordination": 2.62, "mean_bond_length_angstrom": 2.629, "formation_energy_ev_per_atom": 0.029, "static_dielectric_constant": 26.929, "refractive_index": 4.084, "tauc_gap_ev": 0.545, "bulk_modulus_gpa": 12.003, "shear_modulus_gpa": 7.113, "electronic_dielectric_constant": 15.271, "hse06_gap_between_levels_at_gamma_ev": 0.796, "failures": [], "structure_from_the_learned_potential": {"cubic_cell_side_angstrom": 15.072, "positions_angstrom": {"Ge": [[12.304, 7.369, 12.642], [10.052, 9.288, 2.028], [1.635, 5.386, 10.179], [1.327, 4.696, 7.464], [10.517, 10.403, 10.317], [9.91, 6.642, 10.52], [12.797, 11.395, 10.058], [3.121, 2.141, 14.853], [12.081, 2.497, 2.918], [8.817, 12.347, 2.509], [10.541, 13.899, 10.527], [9.495, 11.757, 4.829], [13.496, 9.594, 0.095], [7.855, 8.311, 1.173], [0.309, 7.55, 5.095], [1.591, 11.027, 5.545], [12.767, 8.467, 8.153], [7.164, 1.326, 13.803], [8.942, 4.65, 1.652], [1.304, 11.254, 2.019], [0.093, 0.564, 1.108], [7.074, 6.297, 4.356], [0.156, 3.263, 5.658], [1.76, 14.775, 6.456], [10.114, 2.293, 10.403], [9.494, 0.207, 4.748]], "S": [[14.916, 9.652, 5.629], [11.239, 5.486, 11.982], [9.136, 12.166, 10.329], [2.771, 10.715, 3.655], [9.355, 0.39, 9.452], [10.242, 11.348, 1.111], [12.431, 13.512, 9.417], [13.677, 10.584, 8.146]], "Te": [[3.544, 13.345, 14.977], [14.683, 0.127, 13.687], [8.351, 6.259, 14.707], [5.96, 4.019, 4.812], [7.04, 2.989, 2.436], [13.979, 10.384, 2.542], [7.045, 7.721, 6.523], [8.871, 14.896, 2.238], [13.342, 3.708, 8.953], [4.856, 0.534, 0.902], [0.553, 7.594, 2.498], [4.153, 13.472, 6.308], [5.097, 14.42, 8.92], [6.783, 8.423, 10.398], [3.816, 3.788, 10.281], [4.769, 7.557, 8.699], [5.445, 13.072, 12.797], [0.507, 8.213, 14.185], [13.892, 4.287, 3.567], [2.405, 10.396, 14.928], [6.39, 9.808, 4.715], [14.127, 5.654, 14.012], [7.371, 5.722, 11.267], [1.731, 13.865, 2.272], [0.959, 0.253, 8.895], [6.879, 10.222, 14.739], [2.749, 13.526, 10.042], [3.206, 6.279, 14.84], [7.178, 4.392, 8.806], [12.614, 2.042, 11.072], [12.69, 11.696, 13.835], [2.852, 7.762, 10.874], [14.614, 11.298, 11.89], [1.209, 2.923, 1.417], [11.066, 14.742, 12.949], [10.961, 3.308, 0.683], [1.92, 1.586, 4.63], [5.293, 0.636, 11.896], [2.746, 5.789, 2.532], [11.754, 7.758, 0.753], [1.044, 9.26, 9.298], [7.431, 11.783, 6.405], [8.354, 13.985, 13.536], [10.469, 2.577, 4.935], [13.077, 0.111, 2.578], [4.735, 4.095, 14.217], [7.574, 0.628, 6.548], [13.164, 6.668, 6.212], [5.441, 0.613, 4.873], [9.685, 8.914, 12.249], [13.911, 7.362, 10.244], [6.334, 11.734, 1.897], [9.937, 4.11, 8.511], [10.243, 9.114, 8.06], [5.738, 7.533, 2.492], [2.124, 0.908, 12.722], [0.744, 4.171, 12.407], [3.506, 3.163, 7.589], [3.202, 10.616, 7.489], [9.606, 6.11, 3.692], [8.738, 3.068, 12.46], [13.666, 1.68, 7.055], [10.647, 9.452, 4.588], [11.176, 13.527, 5.647], [2.525, 6.511, 5.946], [0.015, 13.088, 5.534]]}}, "structure_relaxed_by_dft": {"cubic_cell_side_angstrom": 15.168, "positions_angstrom": {"Ge": [[12.384, 7.397, 12.65], [10.167, 9.373, 1.978], [1.569, 5.357, 10.097], [1.363, 4.588, 7.527], [10.526, 10.476, 10.398], [9.939, 6.609, 10.499], [12.784, 11.49, 10.085], [3.147, 2.34, 15.07], [12.189, 2.543, 3.051], [8.876, 12.434, 2.543], [10.49, 13.965, 10.645], [9.603, 11.836, 4.844], [13.606, 9.688, 0.015], [8.006, 8.343, 1.12], [0.301, 7.592, 5.078], [1.527, 11.072, 5.476], [12.814, 8.574, 8.146], [7.279, 1.381, 13.824], [9.204, 4.711, 1.598], [1.285, 11.491, 1.988], [0.15, 0.664, 1.347], [7.151, 6.269, 4.261], [0.05, 3.129, 5.86], [1.76, 14.753, 6.576], [10.164, 2.251, 10.56], [9.466, 0.241, 4.754]], "S": [[14.955, 9.691, 5.63], [11.302, 5.503, 11.991], [9.105, 12.202, 10.607], [2.728, 10.775, 3.607], [9.224, 0.382, 9.692], [10.312, 11.465, 1.115], [12.301, 13.578, 9.394], [13.718, 10.692, 8.167]], "Te": [[3.592, 13.632, 15.158], [14.891, 15.062, 14.05], [8.561, 6.29, 14.751], [6.135, 3.922, 4.576], [7.222, 3.07, 2.162], [14.071, 10.523, 2.457], [7.207, 7.529, 6.564], [8.855, 14.987, 2.221], [13.315, 3.63, 9.015], [4.853, 0.721, 1.042], [0.591, 7.681, 2.492], [4.129, 13.527, 6.377], [5.222, 14.66, 9.146], [6.746, 8.363, 10.316], [3.696, 3.728, 10.31], [4.793, 7.516, 8.556], [5.596, 13.319, 13.009], [0.585, 8.355, 14.279], [14.001, 4.31, 3.824], [2.186, 10.813, 14.835], [6.578, 9.734, 4.85], [14.285, 5.763, 13.959], [7.386, 5.747, 11.342], [1.866, 14.051, 2.419], [0.957, 0.002, 9.048], [6.993, 10.274, 14.821], [2.928, 13.611, 10.225], [3.159, 6.422, 14.878], [7.15, 4.164, 9.041], [12.671, 1.974, 11.187], [12.724, 11.805, 13.863], [2.817, 7.723, 10.646], [14.629, 11.468, 11.9], [1.282, 3.087, 1.586], [11.215, 14.823, 13.017], [11.283, 3.356, 0.742], [1.945, 1.609, 4.873], [5.471, 0.678, 11.882], [2.82, 5.873, 2.471], [11.879, 7.824, 0.723], [0.968, 9.398, 9.242], [7.564, 11.771, 6.449], [8.552, 14.15, 13.846], [10.448, 2.619, 4.958], [13.223, 0.169, 2.834], [4.734, 4.247, 14.251], [7.596, 0.624, 6.615], [13.198, 6.752, 6.195], [5.52, 0.415, 4.852], [9.751, 8.87, 12.265], [13.97, 7.399, 10.224], [6.415, 11.651, 1.961], [9.906, 4.028, 8.632], [10.28, 9.221, 8.102], [5.861, 7.592, 2.417], [1.935, 1.178, 12.997], [0.658, 4.132, 12.297], [3.474, 2.969, 7.6], [3.036, 10.814, 7.535], [9.695, 6.243, 3.636], [8.951, 3.11, 12.709], [13.66, 1.539, 7.203], [10.824, 9.571, 4.526], [11.203, 13.687, 5.671], [2.461, 6.426, 5.963], [15.149, 13.152, 5.508]]}}, "run_times": ["melt and quench on a learned NEP in LAMMPS, and an anneal on PET-MAD-S 1.6, 6 runs (100 atoms): 719 to 1,628 s each on 4 vCPUs (AMD EPYC, Intel Xeon).", "r²SCAN+rVV10 relaxation in VASP, 6 runs (100 atoms): 789 to 2,393 s each on 16 vCPUs (AMD EPYC, Intel Xeon).", "r²SCAN response to a field in VASP, 4 runs (100 atoms): 6,275 to 11,010 s each on 16 vCPUs (AMD EPYC).", "r²SCAN+rVV10 force constants in VASP, 3 runs (100 atoms): 537 to 764 s each on 16 vCPUs (AMD EPYC, Intel Xeon).", "r²SCAN+rVV10 elastic constants in VASP, 6 runs (100 atoms): 1,624 to 2,258 s each on 16 vCPUs (AMD EPYC).", "HSE06 levels in VASP, 4 runs (100 atoms): 247 to 415 s each on 16 vCPUs (AMD EPYC, Intel Xeon).", "r²SCAN optical spectrum in VASP, 4 runs (100 atoms): 589 to 1,550 s each on 16 vCPUs (AMD EPYC, Intel Xeon)."]}